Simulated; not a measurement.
{"formula": "RbLiUTe3", "space_group": "Cmcm", "property": "band gap", "method": {"name": "HSE06, without phonons or spin–orbit coupling", "program": "dft", "known_error": "We have no test on such magnets, and in our tests on four magnetic dioxides of actinides HSE06 missed the measured gap by 0.3 eV on average."}, "notes": ["Whether the gap is direct is judged in the zone of the magnetic cell, which is twice as large as the crystal's primitive cell and folds its bands.", "Spin–orbit coupling, which is left out, splits a partly filled f shell, and may change this gap markedly.", "The remaining notes are on the crystal's structure and ground state.", "A partly filled 5f shell has several states in r²SCAN, and a calculation can end in one that is up to 0.1 eV per atom above the lowest, with another gap and another ranking of the magnetic orders.", "The ground state's moments on uranium are the spins alone, without the orbital moments that spin–orbit coupling brings. The real moments on uranium, and their order, may be quite different, or they may vanish.", "r²SCAN+rVV10 can choose the wrong magnetic order, or give one to a crystal that really has none."], "caution": "The crystal's structure or ground state is in some doubt; see the notes after the results.", "values": {"band_gap_eV": 1.8, "gap_type": "indirect", "least_direct_gap_eV": 1.88, "band_gap_with_spin_orbit_eV": null}, "structure": {"cell": {"a": 4.528, "b": 15.395, "c": 11.727}, "sites": [["Rb", "4c", 0, 0.255, 0.25], ["Li", "4c", 0, 0.5389, 0.25], ["U", "4a", 0, 0, 0], ["Te", "4c", 0, 0.9405, 0.25], ["Te", "8f", 0, 0.37, 0.5493]], "relaxed_in": "r²SCAN+rVV10", "starting_structure": "a calculated one from the Open Quantum Materials Database"}, "ground_state": {"method": "r²SCAN+rVV10", "program": "dft", "energy_above_hull_meV_per_atom": 5, "band_gap_eV": 0.63, "band_gap_with_spin_orbit_eV": 0.51, "magnetic_order": "antiferromagnetic"}, "notes_on_the_results": {"notes": ["HSE06 with spin–orbit coupling isn't set up here for magnets. The change that the coupling makes in r²SCAN+rVV10 would leave a gap of 1.68 eV, but what it does to this partly filled shell there needn't hold in HSE06.", "The remaining notes are on the crystal's structure and ground state.", "The ground state's band edges weren't searched for again with spin–orbit coupling, so its gap with that may be too wide."]}, "run_times": {"this_property": ["HSE06 single point with band energies, 2 runs (24 atoms, 12 k-points, bands at 6 k-points, spin-polarised): 16 to 53 min each on 32 vCPUs (Intel Xeon).", "PBEsol+U single point, 2 runs (24 atoms, 4 k-points, spin-polarised): 17 s to 7.7 min each on 4 vCPUs (Intel Xeon).", "PBEsol+U search for the lowest filling of the orbitals (24 atoms, 4 k-points, spin-polarised, light settings): 63 s on 4 vCPUs (Intel Xeon).", "Together these used 37 vCPU-hours."]}}